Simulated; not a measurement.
{"formula": "MgAs2O4", "space_group": "P4_2/mbc", "property": "electronic permittivity and Born charges", "method": {"name": "HSE06 perturbation theory, with the ions held, on the structure from r²SCAN", "program": "dft", "known_error": "In our tests of HSE06 on 19 crystals without moments, the electronic permittivity was typically 2% from the measured one, and at worst 35% too low."}, "notes": ["The indices and the reflectance, at normal incidence, hold well below the gap and above the vibrations, and the polarisability is by Clausius and Mossotti's relation. A single permittivity is a mean over directions, and the single index and the reflectance follow from the mean electronic permittivity. The principal indices are listed lowest first, and the birefringence is their spread.", "Tensors have x along a and y in the plane of a and b, and a Born tensor is that of the atom at its site's listed position, with a row for each direction of the field. An element's sites are numbered in the structure's order.", "The structure's stability wasn't tested in HSE06.", "The remaining notes are on the crystal's structure and ground state.", "The gap in r²SCAN is typically 20 to 30% too narrow, by our tests."], "caution": "The crystal's structure or ground state is in some doubt; see the notes after the results.", "values": {"electronic_permittivity": 3.47, "refractive_index": 1.86, "principal_refractive_indices": [1.801, 1.801, 1.978], "birefringence": 0.177, "reflectance_below_the_gap": 0.091, "electronic_polarisability_Å3_per_formula_unit": 10.6, "electronic_permittivity_tensor": [[3.24, 0, 0], [0, 3.24, 0], [0, 0, 3.91]], "born_charges_e": [{"site": "Mg", "mean": 2.23, "tensor": [[2.36, -0.09, 0], [-0.09, 2.36, 0], [0, 0, 1.96]]}, {"site": "As", "mean": 2.75, "tensor": [[2.17, -0.54, 0], [-0.4, 2.43, 0], [0, 0, 3.65]]}, {"site": "O1", "mean": -2.06, "tensor": [[-1.46, -0.07, 0.53], [-0.07, -1.46, -0.53], [1.14, -1.14, -3.27]]}, {"site": "O2", "mean": -1.8, "tensor": [[-1.31, 0.65, 0], [0.16, -2.73, 0], [0, 0, -1.36]]}]}, "structure": {"cell": {"a": 8.304, "c": 5.684}, "sites": [["Mg", "4d", 0, 0.5, 0.25], ["As", "8h", 0.1709, 0.187, 0], ["O", "8g", 0.1838, 0.6838, 0.25], ["O", "8h", 0.1313, 0.3907, 0]], "relaxed_in": "r²SCAN", "starting_structure": "a calculated one from the Alexandria database"}, "ground_state": {"method": "r²SCAN", "program": "dft", "energy_above_hull_meV_per_atom": 0, "magnetic_order": "none"}, "notes_on_the_results": {"notes": ["The remaining notes are on the crystal's structure and ground state.", "Learned potentials relaxed some other structures of this formula and put them higher, and DFT didn't calculate them, so one may still be lower."]}, "run_times": {"this_property": ["HSE06 single point (28 atoms, 8 k-points): 19 s on 16 vCPUs (AMD EPYC).", "HSE06 DFPT permittivity and Born charges with their ground state (28 atoms, 8 k-points, further k-points of its own for the field's response): 86 s on 16 vCPUs (AMD EPYC).", "Together these used 28 vCPU-minutes."]}}